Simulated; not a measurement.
{"formula": "Ta3Ga", "space_group": "Cmcm", "property": "optical response and colour of a metal", "method": {"name": "r²SCAN", "program": "dft", "known_error": "In our tests on 21 metals, its reflectance near 633 nm missed the measured one by 4 percentage points in the median, but by 19 to 28 in copper, TiN and AuAl₂, and in an earlier test by 38 in VN."}, "notes": ["The spectrum is that of independent particles, without local fields or spin–orbit coupling. The free electrons' damping isn't calculated, but taken as 0.1 eV. The transitions between bands are smeared by 0.1 eV, and their lifetimes, which would smooth peaks and dips, are left out.", "A reflectance is a flat surface's at normal incidence, and the colour is that of its mirror reflection in daylight. They and ε are means over polarisations. The film is free-standing and has that mean ε, and the sunlight is AM1.5G. The sphere is far smaller than the wavelength, and a value for a range is a mean over photon energy.", "The lowest plasmon is taken as the first energy at which ε₁ rises through zero with an ε₂ under 2, or under 5 if that zero is sharp. The strongest peak of energy loss can lie far higher. Over 8 eV ε₁ often grazes zero, so the plasmon can be many eV wide, and another zero could have counted. Its energy hasn't been tested against measurement."], "caution": "The crystal's structure or ground state is in some doubt; see the notes after the results.", "values": {"unscreened_plasma_energy_of_free_electrons_eV": 2.82, "least_unscreened_plasma_energy_over_polarisations_eV": 2.53, "polarisation_of_plasmon_and_onset": "along c", "lowest_plasmon_eV": 21.11, "interband_onset_eV": null, "reflectance_percent": {"450 nm": 50, "550 nm": 54, "633 nm": 58, "650 nm": 59}, "permittivity_at_633_nm": {"ε1": 1.3, "ε2": 28}, "interband_ε2": {"0.5 eV": 71, "0.75 eV": 52, "1 eV": 45, "1.25 eV": 38, "1.5 eV": 31, "2 eV": 27, "3 eV": 18, "5 eV": 13}, "colour_CIELAB": {"L*": 79, "a*": 1, "b*": 5, "C*": 5}, "sunlight_absorbed_by_an_opaque_piece_percent": 42, "daylight_through_a_10_nm_film_percent": 19, "width_of_hyperbolic_range_eV": 0.0, "absorption_of_a_small_sphere_in_water_um2_per_um3": {"400 to 700 nm": 12, "700 to 1350 nm": 3.7}, "mean_interband_ε2_from_800_to_2500_nm": 46}, "structure": {"cell": {"a": 6.201, "b": 9.487, "c": 4.65}, "sites": [["Ta", "4c", 0, 0.1327, 0.25], ["Ta", "8g", 0.2385, 0.3919, 0.25], ["Ga", "4c", 0, 0.6574, 0.25]], "relaxed_in": "r²SCAN", "starting_structure": "a calculated one from the Alexandria database"}, "ground_state": {"method": "r²SCAN", "program": "dft", "energy_above_hull_meV_per_atom": 49, "magnetic_order": "none"}, "notes_on_the_results": {"notes": ["The free electrons' plasma energy is 2.82 eV (2.9 along a, 2.5 along b and 3.0 along c). The plasmon is given for light polarised along c, where the crystal conducts best. That polarisation's ε₁ first rises through zero at 0.31 eV, but with an ε₂ of 86 that is too damped to count as a plasmon. The lowest zero that is sharp, or has little loss, is the plasmon at 21.11 eV.", "For light polarised along c, the ε₂ of the transitions between bands is already over 1 at 0.3 eV, the lowest energy that is looked at, so no onset is given. A clear window, in which it stays under 1 just above the plasmon, is looked for only where the plasmon lies under 5 eV.", "At 633 nm, by axis, ε is 0.09 + 26i along a, 7.2 + 28i along b and −3.3 + 29i along c. Depending on the polarisation, it reflects 58% along a, 56% along b and 61% along c, a contrast of 5 points.", "The absorption of a small sphere of it in water has no strong, clear peak between 0.5 and 5 eV, but rises to 41 μm² per μm³ by 5 eV. The sphere's plasmon needs ε₁ near −3.5 and a small ε₂.", "From 3.53 eV to 4.20 eV, ε₁ is negative for one polarisation and positive for another, and that is the widest of several such stretches. But to count as hyperbolic it has to be larger in size than ε₂ in both, and no such range is 0.05 eV wide. Within that stretch it comes nearest at 3.97 eV, where ε is 1.6 + 18i along a, 2.2 + 18i along b and −1.9 + 16i along c.", "The remaining notes are on the crystal's structure and ground state.", "Learned potentials relaxed some other structures of this formula and put them higher, and DFT didn't calculate them, so one may still be lower."]}, "run_times": {"this_property": ["r²SCAN single point with independent-particle optics (8 atoms, 420 k-points, 210-point k-mesh for the optics, 124 bands, k·p interpolation between the k-points): 69 s on 4 vCPUs (AMD EPYC)."]}}